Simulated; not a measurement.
{"formula": "ZrSi2O6", "space_group": "C2/c", "property": "point defect", "of": {"defect": "Al on Si's site"}, "method": {"name": "r²SCAN supercell at one k-point, searched from several starting structures in PBEsol, corrected for its size, and set against HSE06's band edges", "program": "VASP 6.6.1, with our DFT code for the band edges and the permittivity, and pydefect 0.10.1 for the correction", "known_error": "Twenty-four acceptors' levels were 0.26 eV from measured ones on average, and mostly too deep, and localised holes were up to 0.8 eV too deep; formation energies were 0.5 eV off for Schottky and Frenkel pairs, nearly all in halides, and a like calculation of neutral oxygen vacancies was 0.8 eV off."}, "notes": ["Charges from +3 to −1 were calculated, in a supercell of 72 atoms whose images lie 9.9 Å apart. There, at one mean-value k-point, away from Γ, VASP relaxed 17 defect structures with PBEsol, and then, with r²SCAN, the best at each charge that the defect held. A relaxation stops, often at its first step in the second functional, once it is predicted to gain under 4 meV more in the first or 8 meV in the second, and that gain is counted. One that runs out of steps may have up to 50 meV left. The size correction (after Kumagai and Oba) uses a static permittivity of 6.6 to 8.1 by axis.", "The remaining notes are on the crystal's structure and ground state.", "The gap in r²SCAN is typically 20 to 30% too narrow, by our tests."], "caution": "Some of these results are doubtful; see the notes after them.", "values": {"host_band_gap_eV": 6.79, "stable_charges": [0, -1], "further_charges_may_be_stable": true, "transition_levels": [{"charges": "0/-1", "above_valence_band_eV": 1.9, "below_conduction_band_eV": 4.89, "kind": "hole localised at the defect"}], "formation_energy_with_fermi_level_at_valence_band_top_eV": {"+2": 1.92, "+1": 2.46, "0": 1.88, "-1": 3.77}, "formation_energy_with_fermi_level_in_mid_gap_eV": 0.38, "growth_for_these_energies": {"favours_the_defect": "most", "chemical_potentials_from_elements_at_0_K_eV": {"Al": -6.64, "Si": -6.86}, "in_equilibrium_with": ["the phases into which the crystal would decompose, in its place", "O₂ gas at 1000 K and 1 bar", "solid SiO₂ from the Materials Project", "solid Al₂SiO₅ from the Materials Project"]}, "unpaired_electrons": {"0": 1, "-1": 0}, "capture_of_a_carrier": {"charge_before": 0, "captures": "electron", "zero_phonon_line_eV": 4.89, "relaxation_energy_eV": 1.34, "mean_phonon_energy_meV": 87, "huang_rhys_factor": 15.5, "classical_barrier_to_nonradiative_capture_eV": 2.34, "emission_peak_if_radiative_eV": 3.54, "emission_width_at_300_K_eV": 0.83}}, "structure": {"cell": {"a": 9.901, "b": 9.202, "c": 5.373, "beta": 109.2}, "sites": [["Zr", "4e", 0, 0.1175, 0.25], ["Si", "8f", 0.2011, 0.4208, 0.2432], ["O", "8f", 0.1228, 0.0643, 0.6418], ["O", "8f", 0.1447, 0.2553, 0.2124], ["O", "8f", 0.1442, 0.4998, 0.9595]], "relaxed_in": "r²SCAN", "starting_structure": "a calculated one from the Alexandria database"}, "ground_state": {"method": "r²SCAN", "program": "our DFT code", "energy_above_hull_meV_per_atom": 58, "magnetic_order": "none"}, "notes_on_the_results": {"notes": ["Aligned by the mean electrostatic potential, HSE06's valence-band top lies 0.82 eV below r²SCAN's, and its conduction-band bottom 0.38 eV above r²SCAN's, whose gap is 5.58 eV with the supercell's settings. Unless it is said below, a deep level stays put while those edges move, so its depth changes by that edge's shift.", "At the level (0/−1) the hole is localised on a single O (one with 1 Al and 1 Si neighbours). Its energy is taken from the orbital that it empties, in the distorted cell with that orbital filled, since r²SCAN would spread it out, and moves with the valence-band top from r²SCAN to HSE06. It isn't known whether the defect can turn positive, since no starting structure put a second hole into the first one's distortion.", "At a charge of −1, it has 4 O at 1.71 to 1.79 Å, where Si had 4 O at 1.61 to 1.65 Å. At a charge of 0 the defect has the localised hole. 80% of its orbital is on one O, with 7% on another O nearby. The first O's bond to Si, of 1.58 Å, lengthens by 0.11 Å, and its bond to Al, of 1.71 Å, lengthens by 0.13 Å.", "At a charge of +1 it or the atoms near it can rearrange, but the best such structure that was found misses being stable by 0.59 eV where it comes nearest: it has 5 O at 1.70 to 1.93 Å, where Si had 4 O at 1.61 to 1.65 Å, and lies 0.7 Å off the site, and 4 O atoms have moved 0.7 Å off their sites, and two O have formed a bond of 1.55 Å.", "These energies put the crystal 58 meV per atom above its competing phases of other formulas, so it is taken as level with them, which narrows the chemical potentials' range or fixes them.", "At a charge of 0 the defect can capture an electron from the conduction-band bottom, which frees 4.89 eV. The atoms then move, by 1.7 amu^½ Å in mass-weighted distance, and give 1.34 eV to phonons, so the emission peaks at 3.54 eV. Of that relaxation, 0.40 eV is the correction for the cell's size, mostly for the ions' polarisation beyond it. The motion and its forces are only those within the cell. By the forces that set off that motion, the phonons' mean energy is 87 meV, and so the Huang–Rhys factor is 15. That makes the band 0.80 eV wide at half its height in the cold, and 0.83 eV at 300 K. The two states' parabolas cross 2.3 eV up, which is the classical barrier to capture without light. Any error in HSE06's gap passes into these energies. Stiff modes rule the phonons' mean energy, so the Huang–Rhys factor is a lower bound. The electron is taken from its band's edge, though by this method it first traps itself in this crystal, by 0.96 eV, which would lower the zero-phonon line by as much. In our tests in GaN, this method's emission peaks were 0.15 to 0.9 eV too low.", "By this method a hole also traps itself in the perfect crystal, by 0.84 eV, so no more than the rest of its depth binds it to the defect.", "O₂ is taken as no richer than at 1000 K and 1 bar, and all else is at 0 K. With the Fermi level less than 3.01 eV below the conduction-band bottom its energy is below zero, so it would form until it had pushed the Fermi level back. No growth is in equilibrium with so unstable a crystal. Its own atoms' chemical potentials are on average 0.06 eV higher than those that are used, and one element's may be many times that, which would shift the formation energies, but not the levels.", "Only the nearest neighbours are listed, so longer bonds may be left out. HSE06 often makes so wide a gap too narrow, by a few tenths of an eV or, in the widest, by over 2 eV, so levels may lie further from one edge or both than is given, and one just inside the true gap may be missed. The edges' error also passes into the formation energies of charged states, and of those with a shallow or localised carrier."]}, "run_times": {"this_property": ["Our DFT code, r²SCAN single point (18 atoms, 45 k-points): 8 s on 4 vCPUs (Intel Xeon 6975P-C).", "Our DFT code, HSE06 single point with band energies (18 atoms, 24 k-points, bands at 3 k-points): 52 s on 16 vCPUs (Intel Xeon).", "Our DFT code, r²SCAN single point with band energies (18 atoms, 90 k-points, bands at 4 k-points): 53 s on 4 vCPUs (AMD EPYC 7R43).", "Our DFT code, r²SCAN DFPT Γ-point phonons, permittivity and Born charges with their ground state (18 atoms, 45 k-points, further k-points of its own for the field's response): 26 s on 16 vCPUs (AMD EPYC).", "pydefect, finite-size charge corrections, 26 runs: 2 to 4 s each on 4 vCPUs, summing to 57 s.", "Its runs, timed or not, include those on the perfect crystal, and any on an element, but not those behind its hull of competing phases."]}}